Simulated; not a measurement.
{"series": "ZrO2 with n Sr on cation sites and n anion vacancies, in a cell of 32 formula units, as a (001) film at +2% strain", "what_changes": "the number n", "about": "These values are gathered from the members' own records, and the series may have further members that aren't given here. A pair of members is compared in the methods that have both. The methods disagree on it if two put it in opposite orders, each by more than any stated margin, and it's otherwise too close to tell if one is within that margin. Signs are counted likewise. A percentage is null where the mean size is within the margin. Agreement between methods doesn't show that they're right.", "quantities": [{"quantity": "the monoclinic (P2₁/c) phase's energy over that of the polar phase in the film's named orientation, in meV per formula unit", "methods_and_checks": ["DFT, from structures that the learned potential PET-MAD proposed. Each semilocal functional has its own relaxations, and any other method is a single point on those of r²SCAN+rVV10. A film is a bulk cell, strained from its own composition's stress-free polar phase. This phase takes its lowest orientation on that plane in r²SCAN+rVV10, while the polar one that it's set against isn't turned. The other methods mostly keep that orientation, which needn't be their lowest. The nearest checks against measurements follow, for r²SCAN+rVV10. The tetragonal phase's energy over the monoclinic's at 0 K, against the heats of that change in hot HfO2 and ZrO2: 28% too high on 2 values (mark 30%); the change is 98% off. This missed our marks. Whether the dopants with which one lab found a high remanent polarisation (Y, La, Sr, Ba, Nd, Sm and Er) favour polar over monoclinic HfO2, at 6.25%, more than those with a low one (Al, Ga, In, Mg, Co and Ni): 42 of 42 pairs go the right way. This met our marks. The order within either group wasn't tested. Which way HfO2's phases move with more Y, Sr, Ba, Mg or Ce, against experiment: 5 of 6 go the right way. This met our marks. The wrong one is Mg's."], "members": [{"member": "n = 0 (Zr32O64)", "r²SCAN+rVV10": -64.8, "r²SCAN": -81.5, "PBEsol": -83.5, "LDA": -71.6, "HSE06": -100.4, "RPA@r²SCAN": -81.3}, {"member": "n = 1 (Zr31SrO63)", "r²SCAN+rVV10": -50.5, "r²SCAN": -66.5, "PBEsol": -68.1, "LDA": -56.5, "HSE06": -84.8}, {"member": "n = 2 (Zr30Sr2O62)", "note": "Its own record lists a doubt. The cell that is listed as the monoclinic phase is strongly distorted, and lies 25% of the way to the tetragonal phase.", "r²SCAN": -42.5, "PBEsol": -44.7, "LDA": -33.8, "HSE06": -58.7}]}, {"quantity": "the best-oriented polar phase's energy over that of the polar phase in the film's named orientation, in meV per formula unit", "methods_and_checks": ["DFT, from structures that the learned potential PET-MAD proposed. Each semilocal functional has its own relaxations, and any other method is a single point on those of r²SCAN+rVV10. A film is a bulk cell, strained from its own composition's stress-free polar phase. This phase takes its lowest orientation on that plane in r²SCAN+rVV10, while the polar one that it's set against isn't turned. The other methods mostly keep that orientation, which needn't be their lowest. The nearest checks against measurements follow, for r²SCAN+rVV10. The tetragonal phase's energy over the monoclinic's at 0 K, against the heats of that change in hot HfO2 and ZrO2: 28% too high on 2 values (mark 30%); the change is 98% off. This missed our marks. Whether the dopants with which one lab found a high remanent polarisation (Y, La, Sr, Ba, Nd, Sm and Er) favour polar over monoclinic HfO2, at 6.25%, more than those with a low one (Al, Ga, In, Mg, Co and Ni): 42 of 42 pairs go the right way. This met our marks. The order within either group wasn't tested. Which way HfO2's phases move with more Y, Sr, Ba, Mg or Ce, against experiment: 5 of 6 go the right way. This met our marks. The wrong one is Mg's."], "members": [{"member": "n = 0 (Zr32O64)", "r²SCAN+rVV10": -11.3, "r²SCAN": -11.4, "PBEsol": -10.3, "LDA": -9.6, "HSE06": -12.4, "RPA@r²SCAN": -14.8}, {"member": "n = 1 (Zr31SrO63)", "r²SCAN+rVV10": -14.5, "r²SCAN": -14.2, "PBEsol": -13.4, "LDA": -13.4, "HSE06": -15.0}, {"member": "n = 2 (Zr30Sr2O62)", "r²SCAN+rVV10": -17.8, "r²SCAN": -17.0, "PBEsol": -16.7, "LDA": -17.3, "HSE06": -17.4}], "agreement": {"margin": 2.0, "all methods": {"on_each_member's_sign": {"agree": 3, "disagree": 0}, "on_each_pair's_order": {"agree": 3, "disagree": 0}}, "r²SCAN against r²SCAN+rVV10": {"on_each_member's_sign": {"agree": 3, "disagree": 0}, "on_each_pair's_order": {"agree": 3, "disagree": 0}, "mean_difference": 0.333, "mean_absolute_difference_as_percent_of_the_mean_size": 2.8, "mean_absolute_difference_in_changes_between_members_as_percent_of_their_mean_size": 13.8}, "PBEsol against r²SCAN+rVV10": {"on_each_member's_sign": {"agree": 3, "disagree": 0}, "on_each_pair's_order": {"agree": 3, "disagree": 0}, "mean_difference": 1.07, "mean_absolute_difference_as_percent_of_the_mean_size": 7.3, "mean_absolute_difference_in_changes_between_members_as_percent_of_their_mean_size": 1.5}, "LDA against r²SCAN+rVV10": {"on_each_member's_sign": {"agree": 3, "disagree": 0}, "on_each_pair's_order": {"agree": 3, "disagree": 0}, "mean_difference": 1.1, "mean_absolute_difference_as_percent_of_the_mean_size": 7.6, "mean_absolute_difference_in_changes_between_members_as_percent_of_their_mean_size": 18.5}, "HSE06 against r²SCAN+rVV10": {"on_each_member's_sign": {"agree": 3, "disagree": 0}, "on_each_pair's_order": {"agree": 3, "disagree": 0}, "mean_difference": -0.4, "mean_absolute_difference_as_percent_of_the_mean_size": 4.6, "mean_absolute_difference_in_changes_between_members_as_percent_of_their_mean_size": 23.1}}}, {"quantity": "the polar phase's gap, in eV", "methods_and_checks": ["DFT, from structures that the learned potential PET-MAD proposed. Each semilocal functional has its own relaxations, and any other method is a single point on those of r²SCAN+rVV10. A film is a bulk cell, strained from its own composition's stress-free polar phase. The gap counts a defect's level. The nearest checks against measurements follow. The HSE06 gap, against a film of Hf0.5Zr0.5O2: 6% too high on 1 value (mark 10%). This met our marks."], "members": [{"member": "n = 0 (Zr32O64)", "r²SCAN+rVV10": 4.4, "r²SCAN": 4.44, "PBEsol": 3.88, "LDA": 3.87, "HSE06": 5.52, "G₀W₀@r²SCAN": 5.74}, {"member": "n = 1 (Zr31SrO63)", "r²SCAN+rVV10": 3.88, "r²SCAN": 3.95, "PBEsol": 3.46, "LDA": 3.4, "HSE06": 4.99}, {"member": "n = 2 (Zr30Sr2O62)", "r²SCAN+rVV10": 3.85, "r²SCAN": 3.9, "PBEsol": 3.43, "LDA": 3.38, "HSE06": 4.95}], "agreement": {"margin": 0.03, "all methods": {"on_each_member's_sign": {"agree": 3, "disagree": 0}, "on_each_pair's_order": {"agree": 2, "disagree": 0, "too_close_to_tell": 1}}, "r²SCAN against r²SCAN+rVV10": {"on_each_member's_sign": {"agree": 3, "disagree": 0}, "on_each_pair's_order": {"agree": 2, "disagree": 0, "too_close_to_tell": 1}, "mean_difference": 0.0533, "mean_absolute_difference_as_percent_of_the_mean_size": 1.3, "mean_absolute_difference_in_changes_between_members_as_percent_of_their_mean_size": 5.5}, "PBEsol against r²SCAN+rVV10": {"on_each_member's_sign": {"agree": 3, "disagree": 0}, "on_each_pair's_order": {"agree": 2, "disagree": 0, "too_close_to_tell": 1}, "mean_difference": -0.453, "mean_absolute_difference_as_percent_of_the_mean_size": 11.2, "mean_absolute_difference_in_changes_between_members_as_percent_of_their_mean_size": 18.2}, "LDA against r²SCAN+rVV10": {"on_each_member's_sign": {"agree": 3, "disagree": 0}, "on_each_pair's_order": {"agree": 2, "disagree": 0, "too_close_to_tell": 1}, "mean_difference": -0.493, "mean_absolute_difference_as_percent_of_the_mean_size": 12.2, "mean_absolute_difference_in_changes_between_members_as_percent_of_their_mean_size": 10.9}, "HSE06 against r²SCAN+rVV10": {"on_each_member's_sign": {"agree": 3, "disagree": 0}, "on_each_pair's_order": {"agree": 2, "disagree": 0, "too_close_to_tell": 1}, "mean_difference": 1.11, "mean_absolute_difference_as_percent_of_the_mean_size": 27.5, "mean_absolute_difference_in_changes_between_members_as_percent_of_their_mean_size": 3.6}}}, {"quantity": "the barrier to uniform reversal by the tetragonal structure, in meV per formula unit", "methods_and_checks": ["DFT, from structures that the learned potential PET-MAD proposed. Each semilocal functional has its own relaxations, and any other method is a single point on those of r²SCAN+rVV10. A film is a bulk cell, strained from its own composition's stress-free polar phase. A barrier is its top over the starting state, so it leaves out the larger climb from any lower structure on the way. Barriers have no measured values. The nearest checks against measurements follow, for r²SCAN+rVV10. The steepest slope of a uniform reversal's energy against its polarisation, on the route where it's least, against the coercive fields along c of (111) HfO2 films with Ce, Y or Zr: 7.7 times as large on 5 values (mark 50%). This missed our marks. Films switch by nuclei and moving walls."], "members": [{"member": "n = 0 (Zr32O64)", "note": "Its own record lists a doubt. In r²SCAN the band by the tetragonal structure falls into another phase, and has its top between two forms of that, so its top (31.4 meV per formula unit) isn't counted as this route's barrier. In PBEsol the band by the tetragonal structure falls into another phase, and has its top between two forms of that, so its top (40.5 meV per formula unit) isn't counted as this route's barrier.", "r²SCAN+rVV10": 40.3, "LDA": 45.2, "HSE06": 41.1, "RPA@r²SCAN": 47.7}, {"member": "n = 1 (Zr31SrO63)", "note": "Its own record lists a doubt. In r²SCAN the band by the tetragonal structure settled on another way than in r²SCAN+rVV10, so its top (30.5 meV per formula unit) isn't counted as this route's barrier. In PBEsol the band by the tetragonal structure falls into another phase, and has its top between two forms of that, so its top (36.1 meV per formula unit) isn't counted as this route's barrier. In LDA the band by the tetragonal structure settled on another way than in r²SCAN+rVV10, so its top (36.0 meV per formula unit) isn't counted as this route's barrier.", "r²SCAN+rVV10": 35.5, "HSE06": 35.4}, {"member": "n = 2 (Zr30Sr2O62)", "note": "No value, as the reversed state relaxed to a structure nearer to the tetragonal phase."}], "agreement": {"margin": 2.0, "all methods": {"on_each_member's_sign": {"agree": 2, "disagree": 0}, "on_each_pair's_order": {"agree": 1, "disagree": 0}}, "HSE06 against r²SCAN+rVV10": {"on_each_member's_sign": {"agree": 2, "disagree": 0}, "on_each_pair's_order": {"agree": 1, "disagree": 0}, "mean_difference": 0.35, "mean_absolute_difference_as_percent_of_the_mean_size": 1.2, "mean_absolute_difference_in_changes_between_members_as_percent_of_their_mean_size": 18.8}}}, {"quantity": "the barrier to uniform reversal across the cation planes, in meV per formula unit", "methods_and_checks": ["DFT, from structures that the learned potential PET-MAD proposed. Each semilocal functional has its own relaxations, and any other method is a single point on those of r²SCAN+rVV10. A film is a bulk cell, strained from its own composition's stress-free polar phase. A barrier is its top over the starting state, so it leaves out the larger climb from any lower structure on the way. Barriers have no measured values. The nearest checks against measurements follow, for r²SCAN+rVV10. The steepest slope of a uniform reversal's energy against its polarisation, on the route where it's least, against the coercive fields along c of (111) HfO2 films with Ce, Y or Zr: 7.7 times as large on 5 values (mark 50%). This missed our marks. Films switch by nuclei and moving walls."], "members": [{"member": "n = 0 (Zr32O64)", "r²SCAN+rVV10": 137.0, "r²SCAN": 157.2, "PBEsol": 140.4, "LDA": 126.2, "HSE06": 180.5, "RPA@r²SCAN": 146.0}, {"member": "n = 1 (Zr31SrO63)", "r²SCAN+rVV10": 135.4, "r²SCAN": 153.2, "PBEsol": 138.2, "LDA": 126.7, "HSE06": 174.5}, {"member": "n = 2 (Zr30Sr2O62)", "r²SCAN+rVV10": 124.6, "r²SCAN": 138.9, "PBEsol": 125.8, "LDA": 117.6, "HSE06": 156.9}], "agreement": {"margin": 2.0, "all methods": {"on_each_member's_sign": {"agree": 3, "disagree": 0}, "on_each_pair's_order": {"agree": 2, "disagree": 0, "too_close_to_tell": 1}}, "r²SCAN against r²SCAN+rVV10": {"on_each_member's_sign": {"agree": 3, "disagree": 0}, "on_each_pair's_order": {"agree": 2, "disagree": 0, "too_close_to_tell": 1}, "mean_difference": 17.4, "mean_absolute_difference_as_percent_of_the_mean_size": 13.2, "mean_absolute_difference_in_changes_between_members_as_percent_of_their_mean_size": 47.6}, "PBEsol against r²SCAN+rVV10": {"on_each_member's_sign": {"agree": 3, "disagree": 0}, "on_each_pair's_order": {"agree": 2, "disagree": 0, "too_close_to_tell": 1}, "mean_difference": 2.47, "mean_absolute_difference_as_percent_of_the_mean_size": 1.9, "mean_absolute_difference_in_changes_between_members_as_percent_of_their_mean_size": 17.7}, "LDA against r²SCAN+rVV10": {"on_each_member's_sign": {"agree": 3, "disagree": 0}, "on_each_pair's_order": {"agree": 2, "disagree": 0, "too_close_to_tell": 1}, "mean_difference": -8.83, "mean_absolute_difference_as_percent_of_the_mean_size": 6.7, "mean_absolute_difference_in_changes_between_members_as_percent_of_their_mean_size": 30.6}, "HSE06 against r²SCAN+rVV10": {"on_each_member's_sign": {"agree": 3, "disagree": 0}, "on_each_pair's_order": {"agree": 2, "disagree": 0, "too_close_to_tell": 1}, "mean_difference": 38.3, "mean_absolute_difference_as_percent_of_the_mean_size": 28.9, "mean_absolute_difference_in_changes_between_members_as_percent_of_their_mean_size": 90.3}}}, {"quantity": "the barrier on the lowest free path found, in meV per formula unit", "methods_and_checks": ["DFT, from structures that the learned potential PET-MAD proposed. Each semilocal functional has its own relaxations, and any other method is a single point on those of r²SCAN+rVV10. A film is a bulk cell, strained from its own composition's stress-free polar phase. A barrier is its top over the starting state, so it leaves out the larger climb from any lower structure on the way. On a free path the rows of atoms needn't reverse in step, so its barrier depends on the cell's size. The main method is r²SCAN+rVV10. The other methods have only the saddle that is highest in the main one. Barriers have no measured values. The nearest checks against measurements follow, for r²SCAN+rVV10. The steepest slope of a uniform reversal's energy against its polarisation, on the route where it's least, against the coercive fields along c of (111) HfO2 films with Ce, Y or Zr: 7.7 times as large on 5 values (mark 50%). This missed our marks. Films switch by nuclei and moving walls."], "members": [{"member": "n = 0 (Zr32O64)", "note": "No value, for a reason that its own record gives."}, {"member": "n = 1 (Zr31SrO63)", "note": "Its rows are in step at its top. Its own record lists a doubt. In PET-MAD the free path passes through a structure 46 meV per formula unit below both polar states. The barrier that is given counts from the start, and the climb out of that structure is larger. The structure found as the free path's top lies no higher than an end of its path in HSE06 (9.0 meV per formula unit), so it's no top there, and isn't given as a barrier.", "r²SCAN+rVV10": 19.6, "r²SCAN": 14.0, "PBEsol": 17.1, "LDA": 24.8}, {"member": "n = 2 (Zr30Sr2O62)", "note": "Not every route had a reversed state to search towards.", "r²SCAN+rVV10": 31.7, "r²SCAN": 35.7, "PBEsol": 28.9, "LDA": 27.5, "HSE06": 39.0}], "agreement": {"margin": 2.0, "all methods": {"on_each_member's_sign": {"agree": 2, "disagree": 0}, "on_each_pair's_order": {"agree": 1, "disagree": 0}}, "r²SCAN against r²SCAN+rVV10": {"on_each_member's_sign": {"agree": 2, "disagree": 0}, "on_each_pair's_order": {"agree": 1, "disagree": 0}, "mean_difference": -0.8, "mean_absolute_difference_as_percent_of_the_mean_size": 18.7, "mean_absolute_difference_in_changes_between_members_as_percent_of_their_mean_size": 79.3}, "PBEsol against r²SCAN+rVV10": {"on_each_member's_sign": {"agree": 2, "disagree": 0}, "on_each_pair's_order": {"agree": 1, "disagree": 0}, "mean_difference": -2.65, "mean_absolute_difference_as_percent_of_the_mean_size": 10.3, "mean_absolute_difference_in_changes_between_members_as_percent_of_their_mean_size": 2.5}, "LDA against r²SCAN+rVV10": {"on_each_member's_sign": {"agree": 2, "disagree": 0}, "on_each_pair's_order": {"agree": 1, "disagree": 0}, "mean_difference": 0.5, "mean_absolute_difference_as_percent_of_the_mean_size": 18.3, "mean_absolute_difference_in_changes_between_members_as_percent_of_their_mean_size": 77.7}}}, {"quantity": "the polarisation that reverses by the tetragonal structure, in μC/cm²", "methods_and_checks": ["DFT, from structures that the learned potential PET-MAD proposed. Each semilocal functional has its own relaxations, and any other method is a single point on those of r²SCAN+rVV10. A film is a bulk cell, strained from its own composition's stress-free polar phase. The nearest checks against measurements follow, for r²SCAN+rVV10. The polarisation by the tetragonal route, against spontaneous ones inferred from Y-doped HfO2 films: 12% off on 3 values (mark 20%). This met our marks. That polarisation, against √3 times the remanent one of (111) HfO2 films with Ce, Y or Zr: 2.1 times as large on 5 values (mark 20%); the changes are 46% off; 2 of 2 go the right way. This missed our marks. A remanent value counts only the part of a film that is polar and switches."], "members": [{"member": "n = 0 (Zr32O64)", "r²SCAN+rVV10": 45.5, "r²SCAN": 42.7, "PBEsol": 46.5, "LDA": 50.2}, {"member": "n = 1 (Zr31SrO63)", "r²SCAN+rVV10": 40.7, "r²SCAN": 37.7, "PBEsol": 41.8, "LDA": 45.2}, {"member": "n = 2 (Zr30Sr2O62)", "note": "No value, as the reversed state relaxed to a structure nearer to the tetragonal phase."}], "agreement": {"margin": 0.3, "all methods": {"on_each_member's_sign": {"agree": 2, "disagree": 0}, "on_each_pair's_order": {"agree": 1, "disagree": 0}}, "r²SCAN against r²SCAN+rVV10": {"on_each_member's_sign": {"agree": 2, "disagree": 0}, "on_each_pair's_order": {"agree": 1, "disagree": 0}, "mean_difference": -2.9, "mean_absolute_difference_as_percent_of_the_mean_size": 6.7, "mean_absolute_difference_in_changes_between_members_as_percent_of_their_mean_size": 4.2}, "PBEsol against r²SCAN+rVV10": {"on_each_member's_sign": {"agree": 2, "disagree": 0}, "on_each_pair's_order": {"agree": 1, "disagree": 0}, "mean_difference": 1.05, "mean_absolute_difference_as_percent_of_the_mean_size": 2.4, "mean_absolute_difference_in_changes_between_members_as_percent_of_their_mean_size": 2.1}, "LDA against r²SCAN+rVV10": {"on_each_member's_sign": {"agree": 2, "disagree": 0}, "on_each_pair's_order": {"agree": 1, "disagree": 0}, "mean_difference": 4.6, "mean_absolute_difference_as_percent_of_the_mean_size": 10.7, "mean_absolute_difference_in_changes_between_members_as_percent_of_their_mean_size": 4.2}}}, {"quantity": "the polarisation that reverses across the cation planes, in μC/cm²", "methods_and_checks": ["DFT, from structures that the learned potential PET-MAD proposed. Each semilocal functional has its own relaxations, and any other method is a single point on those of r²SCAN+rVV10. A film is a bulk cell, strained from its own composition's stress-free polar phase. The nearest checks against measurements follow, for r²SCAN+rVV10. The polarisation by the tetragonal route, against spontaneous ones inferred from Y-doped HfO2 films: 12% off on 3 values (mark 20%). This met our marks. That polarisation, against √3 times the remanent one of (111) HfO2 films with Ce, Y or Zr: 2.1 times as large on 5 values (mark 20%); the changes are 46% off; 2 of 2 go the right way. This missed our marks. A remanent value counts only the part of a film that is polar and switches."], "members": [{"member": "n = 0 (Zr32O64)", "r²SCAN+rVV10": 70.0, "r²SCAN": 72.2, "PBEsol": 69.5, "LDA": 67.5}, {"member": "n = 1 (Zr31SrO63)", "r²SCAN+rVV10": 68.0, "r²SCAN": 70.4, "PBEsol": 67.7, "LDA": 65.9}, {"member": "n = 2 (Zr30Sr2O62)", "r²SCAN+rVV10": 65.4, "r²SCAN": 67.6, "PBEsol": 65.4, "LDA": 63.7}], "agreement": {"margin": 0.3, "all methods": {"on_each_member's_sign": {"agree": 3, "disagree": 0}, "on_each_pair's_order": {"agree": 3, "disagree": 0}}, "r²SCAN against r²SCAN+rVV10": {"on_each_member's_sign": {"agree": 3, "disagree": 0}, "on_each_pair's_order": {"agree": 3, "disagree": 0}, "mean_difference": 2.27, "mean_absolute_difference_as_percent_of_the_mean_size": 3.3, "mean_absolute_difference_in_changes_between_members_as_percent_of_their_mean_size": 4.3}, "PBEsol against r²SCAN+rVV10": {"on_each_member's_sign": {"agree": 3, "disagree": 0}, "on_each_pair's_order": {"agree": 3, "disagree": 0}, "mean_difference": -0.267, "mean_absolute_difference_as_percent_of_the_mean_size": 0.4, "mean_absolute_difference_in_changes_between_members_as_percent_of_their_mean_size": 10.9}, "LDA against r²SCAN+rVV10": {"on_each_member's_sign": {"agree": 3, "disagree": 0}, "on_each_pair's_order": {"agree": 3, "disagree": 0}, "mean_difference": -2.1, "mean_absolute_difference_as_percent_of_the_mean_size": 3.1, "mean_absolute_difference_in_changes_between_members_as_percent_of_their_mean_size": 17.4}}}]}